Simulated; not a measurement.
{"series": "Sc(MeCp)3* → Sc(cyclo[C(CH2)CHCHCHCH])(MeCp)2* + H* (MeCp is methylcyclopentadienyl, C6H7) on Al₃Sc(111)", "what_changes": "the layer that covers the face", "about": "These values are gathered from the members' own records, and the series may have further members that aren't given here. A pair of members is compared in the methods that have both. The methods disagree on it if two put it in opposite orders, each by more than any stated margin, and it's otherwise too close to tell if one is within that margin. Signs are counted likewise. A percentage is null where the mean size is within the margin. Agreement between methods doesn't show that they're right.", "quantities": [{"quantity": "the top above the free molecule, in eV", "methods_and_checks": ["Plane-wave PAW DFT. rev-vdW-DF2 made the structures and vibrations, from starts that learned potentials proposed, and r²SCAN+rVV10, optB88-vdW and RPBE are single points on those structures. optB88-vdW is close kin to rev-vdW-DF2, so their agreement shows little. RPBE has no dispersion, so it binds large fragments too weakly, to the slab and to each other. A star marks what is adsorbed. Energies are electronic, with no zero-point energy unless they say so. PET-MAD ran with D3 dispersion. A covered cell keeps its whole layer, and no barrier to getting through that is counted. Against 15 barriers of small molecules on Ru, Rh, Ir and NiAl, derived from measurements (three are those of functionals that match molecular beams, one of them RPBE), the mean absolute error was 0.41 eV (46% of the mean size) in rev-vdW-DF2, 0.50 (55%) in r²SCAN+rVV10, 0.35 (39%) in optB88-vdW and 0.16 (18%) in RPBE. On average rev-vdW-DF2 put the 7 from the gas 0.56 eV (77%) too low, the 5 splittings on the surface 0.29 eV (31%) too low and the 3 recombinations 0.28 eV (22%) too high. In rev-vdW-DF2, 29 differences between them of over 0.2 eV (0.87 on average) were 58% off, and 86% had the right sign. So rev-vdW-DF2 missed our pass mark (0.2 eV and 25%, with differences under 50% off and 85% right in sign). RPBE met it. Trends between faces are barely tested. No measured case had a halogen, a precursor or a large ligand, or was on Mo or a silicide. That check is of clean faces. Among spectators only two values were checked, water's binding among O on Ru and CO's barrier to burning among O on Rh (with 0.44 of a layer, against the measured 0.5), and the mean absolute error was 0.18 eV (20% of the mean size) in rev-vdW-DF2, 0.33 (37%) in r²SCAN+rVV10, 0.18 (21%) in optB88-vdW and 0.27 (30%) in RPBE. These are too few for a pass."], "members": [{"member": "none", "rev-vdW-DF2": -0.42, "r²SCAN+rVV10": -0.38, "optB88-vdW": -0.48, "RPBE": 1.13}, {"member": "(MeCp)*, 4 in the cell, or 2.0 a nm² (MeCp is methylcyclopentadienyl, C6H7)", "note": "Its own record lists doubts.", "rev-vdW-DF2": -0.03, "r²SCAN+rVV10": 0.01, "optB88-vdW": -0.33, "RPBE": 2.09}, {"member": "CH3CH(CH2)CH3*, 5 in the cell, or 2.5 a nm² (CH3CH(CH2)CH3 is isobutyl, C4H9)", "note": "Its own record lists doubts. ", "rev-vdW-DF2": -0.3, "r²SCAN+rVV10": -0.16, "optB88-vdW": -0.59, "RPBE": 2.51}, {"member": "C2H5*, 7 in the cell, or 3.4 a nm²", "note": "Its own record lists doubts. ", "rev-vdW-DF2": 0.27, "r²SCAN+rVV10": 0.42, "optB88-vdW": -0.01, "RPBE": 2.88}, {"member": "CH3*, 14 in the cell, or 6.9 a nm²", "note": "Its own record lists doubts. ", "rev-vdW-DF2": 0.8, "r²SCAN+rVV10": 0.84, "optB88-vdW": 0.56, "RPBE": 2.9}, {"member": "H*, 14 in the cell, or 6.9 a nm²", "note": "Its own record lists doubts.", "rev-vdW-DF2": 0.15, "r²SCAN+rVV10": 0.24, "optB88-vdW": 0.05, "RPBE": 1.68}, {"member": "Sc*, 21 in the cell, or 10.3 a nm²", "note": "On the lowest proposed path DFT couldn't converge this step's saddle, so the barrier is only an estimate, which may be too high or too low. Its own record lists doubts.", "rev-vdW-DF2": -3.67, "r²SCAN+rVV10": -3.83, "optB88-vdW": -3.63, "RPBE": -0.22}, {"member": "Al*, 31 in the cell, or 15.3 a nm²", "note": "Its own record lists doubts.", "rev-vdW-DF2": -0.37, "r²SCAN+rVV10": -0.14, "optB88-vdW": -0.61, "RPBE": 1.2}], "agreement": {"margin": 0.05, "all methods but RPBE": {"on_each_member's_sign": {"agree": 5, "disagree": 0, "too_close_to_tell": 3}, "on_each_pair's_order": {"agree": 24, "disagree": 3, "too_close_to_tell": 1}}, "all methods": {"on_each_member's_sign": {"agree": 2, "disagree": 4, "too_close_to_tell": 2}, "on_each_pair's_order": {"agree": 20, "disagree": 6, "too_close_to_tell": 2}}, "r²SCAN+rVV10 against rev-vdW-DF2": {"on_each_member's_sign": {"agree": 7, "disagree": 0, "too_close_to_tell": 1}, "on_each_pair's_order": {"agree": 26, "disagree": 0, "too_close_to_tell": 2}, "mean_difference": 0.0712, "mean_absolute_difference_as_percent_of_the_mean_size": 14.8, "mean_absolute_difference_in_changes_between_members_as_percent_of_their_mean_size": 9.9}, "optB88-vdW against rev-vdW-DF2": {"on_each_member's_sign": {"agree": 5, "disagree": 0, "too_close_to_tell": 3}, "on_each_pair's_order": {"agree": 24, "disagree": 2, "too_close_to_tell": 2}, "mean_difference": -0.184, "mean_absolute_difference_as_percent_of_the_mean_size": 25.8, "mean_absolute_difference_in_changes_between_members_as_percent_of_their_mean_size": 11.1}, "RPBE against rev-vdW-DF2": {"on_each_member's_sign": {"agree": 4, "disagree": 3, "too_close_to_tell": 1}, "on_each_pair's_order": {"agree": 23, "disagree": 3, "too_close_to_tell": 2}, "mean_difference": 2.22, "mean_absolute_difference_as_percent_of_the_mean_size": 295.2, "mean_absolute_difference_in_changes_between_members_as_percent_of_their_mean_size": 62.6}}}]}